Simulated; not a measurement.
{"formula": "K2MnF6", "space_group": "P6_3mc", "property": "surface energy and band edges", "of": {"face": "(0 0 0 1)", "terminations": ["K, with 3 F at 0.08 Å beneath it as cut", "K, with 3 F at 0.38 Å beneath it as cut"]}, "method": {"name": "r²SCAN+U (U = 1.7 eV on Mn) on a slab", "program": "dft"}, "notes": ["The cut breaks 21.5 K–F (2.81 to 2.88 Å) bonds per nm², for the two new faces together.", "The slab's two sides differ, so its energy and stress are their means, and any pair of numbers is in the order of the terminations.", "With a U, the d or f electrons at a face may have several states, and no other was sought.", "The slab is bare and stoichiometric. A learned potential (PET-OMat) chose its cut.", "The remaining notes are on the crystal's structure and ground state.", "In our tests on five chlorides and bromides, the gap in r²SCAN with a U was up to 1.5 eV too narrow. We have tested no fluoride, whose gap may be several eV too narrow.", "r²SCAN+U can choose the wrong magnetic order, or give one to a crystal that really has none."], "caution": "Some of these results are doubtful; see the notes after them.", "structure": {"cell": {"a": 5.679, "c": 9.236}, "sites": [["K", "2a", 0, 0, 0], ["K", "2b", "1/3", "2/3", 0.2271], ["Mn", "2b", "1/3", "2/3", 0.8443], ["F", "6c", 0.1794, 0.8206, 0.7362], ["F", "6c", 0.4825, 0.5175, 0.9592]], "relaxed_in": "r²SCAN+U (U = 1.7 eV on Mn)", "starting_structure": "a calculated one from the Materials Project", "slab": {"atoms": 54, "thickness_A": 27.7, "surface_cell": {"a": 5.68, "b": 5.68, "gamma": 120.0}}}, "values": {"mean_surface_energy_J_per_m2": null, "ionisation_energy_eV": null, "electron_affinity_eV": null}, "ground_state": {"method": "r²SCAN+U", "program": "dft", "energy_above_hull_meV_per_atom": 0, "magnetic_order": "ferromagnetic", "kind_of_order_is_decided_in_this_method": false}, "notes_on_the_results": {"notes": ["As cut, the slab has an electric field inside, from a polar cut or from charge that passes between its sides, and it wasn't relaxed. Another termination of this face needn't have one. Such a field tilts a slab's levels, and makes its energy depend on its thickness. So its figures are unreliable, and none is given as a value.", "The remaining notes are on the crystal's structure and ground state.", "The magnetic order is undecided, since the lowest states are too close to rank with confidence.", "The gap depends on the order: in r²SCAN+U and on the same k-points, another state, with opposed spins and no net moment, has a gap that is 0.07 eV wider."], "on_the_method": {"known_error": "None applies, since it gives no value."}}, "run_times": {"this_property": ["The learned potential PET-OMat, first guess at the structure, which DFT may not use (18 atoms): 11 s on 4 vCPUs (AMD EPYC).", "The learned potential PET-OMat, screening and relaxations of candidate slabs, 6 runs: from 65 s (at most 96 atoms, 1 face) to 5.5 min (at most 96 atoms, 10 faces) on 16 vCPUs, summing to 15 min.", "r²SCAN+U single point, 9 runs (spin-polarised, cell with vacuum): from 24 s (54 atoms, 6 k-points) to 2.4 min (108 atoms, 8 k-points) on 16 vCPUs (AMD EPYC), summing to 11 min.", "r²SCAN+U single point, 5 runs (18 atoms, spin-polarised): from 18 s (48 k-points) to 41 s (60 k-points) on 4 vCPUs (AMD EPYC), summing to 2.4 min.", "r²SCAN+U relaxation in a fixed cell, 4 runs (spin-polarised, cell with vacuum, 5 steps): from 72 s (72 atoms, 4 k-points) to 1.9 min (108 atoms, 4 k-points) on 16 vCPUs, summing to 6.4 min.", "r²SCAN+U single point with band energies, 2 runs (spin-polarised, cell with vacuum): 3.7 min (90 atoms, 12 k-points, bands at 18 k-points) and 4.4 min (108 atoms, 9 k-points, bands at 12 k-points) on 16 vCPUs (AMD EPYC).", "r²SCAN+U single point with band energies, 2 runs (18 atoms, bands at 1 k-point, spin-polarised): 14 s (32 k-points) and 15 s (48 k-points) on 4 vCPUs (AMD EPYC).", "HSE06 single point, 3 runs (spin-polarised): from 29 s (18 atoms, 32 k-points) to 5.3 min (72 atoms, 4 k-points, cell with vacuum) on 16 vCPUs (AMD EPYC), summing to 8.7 min.", "Together these used 13 vCPU-hours.", "These runs were for 5 cuts of its faces together."]}}